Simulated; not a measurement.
{"material": "ScB₂ on AlN(000-1)", "family": "contacts to nitride semiconductors", "design": {"semiconductor": "AlN", "face": "(000-1)", "contact": "ScB2"}, "name": "ScB₂ on AlN(000-1)", "semiconductor": "AlN", "semiconductor_face": "(000-1)", "contact": "ScB2", "contact_structure": "relaxed from COD 1510831", "contact_space_group": "P6/mmm", "spin": "none, so any magnetic order is left out", "terminating_element": null, "segregated_element": null, "method": "Periodic cells of alternating semiconductor and contact, each with two interfaces and its own orientation of the contact, which takes the strain. The learned potential PET-MAD chose each cell's endings and arrangement. Our DFT code then relaxed all but the semiconductor's middle in r²SCAN (PAW, 480 eV). A barrier joins r²SCAN's Fermi level to the bulk's HSE06 band edges through the electrostatic potential in that middle, with spin–orbit coupling in the valence edge. It is the named face's, and the interface energy is the mean of that face's and the opposite one's. The interface energy is against the bulk semiconductor and the strained contact, whose strain energy is the learned potential's, at the chemical potentials given, which are in the middle of any range that is left free, and against the pure element for any added atoms. That with no reservoir has each cell at the potentials that favour it least, of those that the two crystals allow. A relaxation has settled once its forces are under 0.12 eV/Å and the next step promises under 0.03 eV, or once they are under 0.35 eV/Å and two steps have gained under 0.03 eV.", "check_against_measurements": {"summary": "This method failed its comparison with measurements on such contacts. Against published electron barriers of 13 contacts on GaN and AlN, it was 1.16 eV off (root mean square), though studies of n-type and p-type layers differ by more than that among themselves. Within one study, the difference between two contacts was 1.00 eV off, which is worse than the 0.42 eV of predicting none. AlGaN₂, BN, most compounds and interface energies are unchecked. That comparison came before the search was made to favour stoichiometric faces, and a rerun of most of its cases was still worse than predicting none. The calculated gaps of GaN and AlN are 3.15 and 5.61 eV, against a measured 3.43 (Liu et al., MRS Proceedings) and 6.02 (Physical Review B 82, 075208, 2010). So these values are this method's, and aren't known to be a real contact's.", "properties": {}}, "notes": ["with one cell, the barrier is that of the arrangement found, and another search could give a different one", "on this polar face the barrier is rough, as the potential's slope in the semiconductor's middle is followed in a straight line to the face", "every interface is clean and at 0 K; the search lets the outer 3 to 4 Å of each crystal mix, which for a reactive metal can take up most or all of the contact, as that may be only 11 Å thick", "the search is short and can miss the lowest arrangement, and the barriers have no image lowering or band bending", "the k-mesh is shifted to leave out the zone's centre, so states at a band's very edge aren't sampled; a negative barrier means that the Fermi level lies in the band, and its size is rough", "VASP supplied the band edges' small steps from the k-mesh to the true extrema, and the spin–orbit shift", "in choosing the cells, any more or less N than a stoichiometric face has was priced at whichever end of the semiconductor's range of chemical potentials favours it least", "the search could add or remove outer atoms, so the element that meets the contact needn't be the one that usually ends this face"], "electron_barrier_eV": 0.67, "hole_barrier_eV": 4.94, "hse06_band_gap_eV": 5.61, "interface_energy_J_per_m2": 1.6, "interface_energy_with_no_reservoir_J_per_m2": 2.92, "values_are": "means over the cells", "cells_without_a_result": 0, "barrier_standard_error_eV": 0.27, "barrier_standard_error_is": "from the 0.27 eV by which such a contact's cells usually scatter", "chemical_potentials_against_the_elements_eV": {"Al": -1.63, "N": -1.63, "Sc": -1.37, "B": -0.69}, "cells": [{"contact_face": "(0001)", "contact_strains_percent": [-1.2, -1.2], "area_angstrom2": 25.1, "formula": "Al27B24N27Sc15", "electron_barrier_eV": 0.67, "hole_barrier_eV": 4.94, "interface_energy_J_per_m2": 1.6, "rough_electron_barrier_at_the_opposite_face_eV": 3.42, "k_mesh": [6, 6, 1], "largest_force_eV_per_angstrom": 0.022, "relaxation_settled": true, "thickest_mixed_layer_angstrom": 0.0, "contact_atoms": 39, "contact_atoms_over_3.6_angstrom_from_the_semiconductors": 30, "structure_from_the_learned_potential": {"lattice_angstrom": [[4.659, 2.69, 0.0], [-4.659, 2.69, 0.0], [1.557, 0.915, 38.967]], "species": ["B", "B", "B", "B", "B", "B", "Sc", "Sc", "Sc", "Al", "Al", "Al", "N", "N", "N", "Al", "Al", "Al", "N", "N", "N", "Al", "Al", "Al", "N", "N", "N", "Al", "Al", "Al", "N", "N", "N", "Al", "Al", "Al", "N", "N", "N", "Al", "Al", "Al", "N", "N", "N", "Al", "Al", "Al", "N", "N", "N", "Al", "Al", "Al", "N", "N", "N", "Al", "Al", "Al", "N", "N", "N", "Sc", "Sc", "Sc", "B", "B", "B", "B", "B", "B", "Sc", "Sc", "Sc", "B", "B", "B", "B", "B", "B", "Sc", "Sc", "Sc", "B", "B", "B", "B", "B", "B", "Sc", "Sc", "Sc"], "cartesian_positions_angstrom": [[1.547, 2.677, -14.536], [-0.006, 5.366, -14.536], [-1.559, 2.677, -14.536], [-1.558, 4.469, -14.536], [-0.005, 1.779, -14.536], [1.548, 4.469, -14.536], [-0.005, 3.576, -12.756], [1.548, 0.887, -12.756], [3.101, 3.576, -12.756], [4.661, 2.691, -10.258], [-1.551, 2.691, -10.258], [1.555, 2.691, -10.258], [1.554, 0.897, -9.659], [0.001, 3.587, -9.659], [3.107, 3.587, -9.659], [0.0, 3.587, -7.743], [1.554, 0.897, -7.743], [3.106, 3.587, -7.743], [0.001, 5.38, -7.176], [1.553, 2.69, -7.176], [-1.552, 2.69, -7.176], [-1.552, 2.69, -5.264], [0.001, 0.0, -5.264], [1.554, 2.69, -5.264], [1.553, 0.896, -4.688], [-1.553, 0.896, -4.688], [0.0, 3.586, -4.688], [1.553, 0.897, -2.781], [-1.553, 0.897, -2.781], [0.0, 3.586, -2.781], [-1.553, 2.69, -2.193], [0.0, 0.0, -2.193], [1.553, 2.69, -2.193], [-1.553, 2.69, -0.294], [0.0, 0.0, -0.294], [1.553, 2.69, -0.294], [1.553, 0.897, 0.294], [-1.553, 0.897, 0.294], [0.0, 3.586, 0.294], [1.553, 0.897, 2.193], [-1.553, 0.897, 2.193], [0.0, 3.586, 2.193], [-1.553, 2.69, 2.781], [0.0, 0.0, 2.781], [1.553, 2.69, 2.781], [-1.552, 2.69, 4.66], [0.001, 0.0, 4.66], [1.554, 2.69, 4.66], [1.553, 0.896, 5.293], [-1.553, 0.896, 5.293], [-0.0, 3.586, 5.293], [-1.554, 0.898, 7.157], [-0.0, 3.586, 7.157], [1.552, 0.897, 7.157], [-0.001, -0.0, 7.804], [1.553, 2.69, 7.804], [-1.554, 2.69, 7.804], [1.554, 2.692, 9.654], [0.001, 0.002, 9.654], [-1.552, 2.692, 9.654], [-0.0, 3.588, 10.391], [1.553, 0.898, 10.391], [-1.553, 0.898, 10.391], [-3.109, 1.794, 12.057], [3.103, 1.794, 12.057], [-0.003, 1.794, 12.057], [1.552, 2.689, 13.729], [-1.554, 2.689, 13.729], [-4.66, 2.689, 13.729], [-0.003, 3.586, 13.782], [-1.556, 0.896, 13.782], [1.55, 0.896, 13.782], [3.103, 1.796, 15.554], [-0.003, 1.796, 15.554], [-3.109, 1.796, 15.554], [-1.555, 2.69, 17.322], [-0.002, 0.001, 17.322], [1.551, 2.69, 17.322], [1.55, 0.898, 17.327], [-1.556, 0.898, 17.327], [-0.003, 3.588, 17.327], [3.103, 1.798, 19.108], [-0.003, 1.798, 19.108], [-3.109, 1.798, 19.108], [-1.554, 2.692, 20.883], [-0.001, 0.003, 20.883], [1.552, 2.692, 20.883], [1.551, 0.9, 20.883], [-1.555, 0.9, 20.883], [-0.002, 3.59, 20.883], [3.103, 1.8, 22.664], [-0.003, 1.8, 22.664], [-3.108, 1.8, 22.664]]}, "structure_relaxed_in_r2scan": {"lattice_angstrom": [[4.659, 2.69, 0.0], [-4.659, 2.69, 0.0], [1.553, 0.898, 38.91]], "species": ["B", "B", "B", "B", "B", "B", "Sc", "Sc", "Sc", "Al", "Al", "Al", "N", "N", "N", "Al", "Al", "Al", "N", "N", "N", "Al", "Al", "Al", "N", "N", "N", "Al", "Al", "Al", "N", "N", "N", "Al", "Al", "Al", "N", "N", "N", "Al", "Al", "Al", "N", "N", "N", "Al", "Al", "Al", "N", "N", "N", "Al", "Al", "Al", "N", "N", "N", "Al", "Al", "Al", "N", "N", "N", "Sc", "Sc", "Sc", "B", "B", "B", "B", "B", "B", "Sc", "Sc", "Sc", "B", "B", "B", "B", "B", "B", "Sc", "Sc", "Sc", "B", "B", "B", "B", "B", "B", "Sc", "Sc", "Sc"], "cartesian_positions_angstrom": [[1.552, 2.692, -14.54], [-0.001, 5.381, -14.54], [-1.554, 2.692, -14.54], [-1.554, 4.484, -14.535], [-0.001, 1.794, -14.535], [1.552, 4.484, -14.535], [-0.001, 3.588, -12.776], [1.552, 0.898, -12.776], [3.105, 3.588, -12.776], [4.658, 2.688, -10.298], [-1.554, 2.688, -10.298], [1.552, 2.688, -10.298], [1.552, 0.895, -9.666], [-0.001, 3.585, -9.666], [3.105, 3.585, -9.666], [-0.0, 3.585, -7.776], [1.552, 0.896, -7.776], [3.105, 3.586, -7.776], [-0.001, 5.378, -7.169], [1.553, 2.689, -7.169], [-1.553, 2.689, -7.169], [-1.553, 2.689, -5.278], [-0.0, -0.0, -5.278], [1.553, 2.689, -5.278], [1.553, 0.896, -4.671], [-1.553, 0.896, -4.671], [-0.0, 3.586, -4.671], [1.553, 0.897, -2.781], [-1.553, 0.897, -2.781], [0.0, 3.586, -2.781], [-1.553, 2.69, -2.193], [0.0, 0.0, -2.193], [1.553, 2.69, -2.193], [-1.553, 2.69, -0.294], [0.0, 0.0, -0.294], [1.553, 2.69, -0.294], [1.553, 0.897, 0.294], [-1.553, 0.897, 0.294], [0.0, 3.586, 0.294], [1.553, 0.897, 2.193], [-1.553, 0.897, 2.193], [0.0, 3.586, 2.193], [-1.553, 2.69, 2.781], [0.0, 0.0, 2.781], [1.553, 2.69, 2.781], [-1.553, 2.691, 4.674], [-0.0, 0.001, 4.674], [1.553, 2.691, 4.674], [1.552, 0.898, 5.281], [-1.553, 0.898, 5.281], [0.0, 3.588, 5.281], [-1.553, 0.899, 7.173], [-0.0, 3.589, 7.173], [1.553, 0.899, 7.173], [-0.0, 0.003, 7.776], [1.552, 2.692, 7.776], [-1.553, 2.692, 7.776], [1.552, 2.693, 9.663], [-0.0, 0.004, 9.663], [-1.553, 2.693, 9.663], [-0.0, 3.591, 10.325], [1.552, 0.901, 10.325], [-1.553, 0.901, 10.325], [-3.107, 1.793, 12.049], [3.105, 1.793, 12.049], [-0.001, 1.793, 12.049], [1.552, 2.691, 13.704], [-1.554, 2.691, 13.704], [-4.66, 2.691, 13.704], [-0.001, 3.588, 13.746], [-1.554, 0.898, 13.746], [1.552, 0.898, 13.746], [3.105, 1.795, 15.519], [-0.001, 1.795, 15.519], [-3.107, 1.795, 15.519], [-1.554, 2.692, 17.284], [-0.001, 0.003, 17.284], [1.552, 2.692, 17.284], [1.552, 0.899, 17.284], [-1.554, 0.899, 17.284], [-0.001, 3.589, 17.284], [3.105, 1.796, 19.056], [-0.001, 1.796, 19.056], [-3.107, 1.796, 19.056], [-1.554, 2.693, 20.827], [-0.001, 0.003, 20.827], [1.552, 2.693, 20.827], [1.552, 0.899, 20.827], [-1.554, 0.899, 20.827], [-0.001, 3.589, 20.827], [3.105, 1.796, 22.595], [-0.001, 1.796, 22.595], [-3.107, 1.796, 22.595]]}}], "notes_on_the_results": {"notes": ["the search could add or remove atoms at the chemical potentials given, as if from a reservoir, and the interface energy includes what that gained; had the two crystals been their only source, with pure elements left over, the same cells would give 2.92 J/m², or less if those elements reacted in turn"]}, "run_times": ["structure search with the learned potential PET-MAD, 2 runs (93 to 217 atoms): 557 to 984 s each on 16 vCPUs (AMD EPYC).", "r²SCAN relaxation in our DFT code (93 atoms): 142 s on 16 vCPUs (Intel Xeon).", "r²SCAN single point in our DFT code (93 atoms): 252 s on 16 vCPUs (Intel Xeon)."]}